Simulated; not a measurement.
{"title": "GeCl₂(g) + H* → GeHCl₂*, at a surface Ge atom next to Ge on H-covered Si(001)-2×1", "sort": "insertion in a surface bond", "process": "epitaxy on Si from the vapour, or its doping, pretreatment or contamination", "equation": "GeCl₂(g) + H* → GeHCl₂*", "surface": "H-covered Si(001)-2×1: rows of dimers, eight to a cell. Each dangling bond bears H. The site is the two atoms of one dimer (Ge and Ge), which each bear H. The step takes place at the first of those two atoms. In the equation, * marks a group on the surface.", "molecules": ["dichlorogermylene"], "series": [{"series": "insertion in a surface bond, as the reaction changes (crystal: Si; face: (001)-2×1; cover of the other sites: H; at a surface Ge atom next to Ge)", "what_changes": "the reaction", "here": "GeCl₂(g) + H* → GeHCl₂*"}, {"series": "insertion in a surface bond, as the site's atoms change (reaction: GeCl₂(g) + H* → GeHCl₂*; crystal: Si; face: (001)-2×1; cover of the other sites: H)", "what_changes": "the site's atoms", "here": "at a surface Ge atom next to Ge"}], "method": {"slab": "The slab has 7 atomic layers, and was built at the bulk's r²SCAN+rVV10 lattice constants. Its lowest two layers are held, as is the underside's ending of H. The top's reconstruction and cover were chosen, and weren't tested against others. For this record DFT relaxed all but the 64 held atoms of the slab's 160 (Ge₂Si₁₁₀H₄₈), in a periodic cell of 15.37 by 15.37 Å at 90° (2.36 nm²) that is 25 Å high. Any DFT that went into making the slab beforehand, as for its lattice constants, was done in our DFT code, another plane-wave PAW code.", "dft": "Plane-wave PAW DFT in VASP 6.6.1, with a cutoff of 500 eV, the single k-point (0.25, 0.25), Gaussian smearing of 0.02 eV and a dipole correction. Each gas is one molecule in a box, at the same cutoff. The PAW datasets are VASP's Cl_h, Ge_d, H_GW and Si, whose projectors are applied in real space on slabs. Structures were converged on r²SCAN+rVV10's own forces, to 0.03 eV/Å unless a doubt says otherwise, by our optimiser, in which a learned potential only chooses the next point. Each energy is then a single point from a fresh start, with its total moment held at a whole number. Where a closed shell on a slab had orbitals that polarise easily, or a narrow gap, a start with opposed moments was tried too, and a triplet if that won, if the gap was narrow or, in r²SCAN+rVV10, if one atom had filled and empty levels close together. A molecule with a small gap was tried at other total moments. Other methods began from r²SCAN+rVV10's moments, and on a slab kept an open shell's total. The lowest state is given, and that search can miss a lower one. The values in HSE06-D3(BJ), rev-vdW-DF2 and RPBE are such single points on r²SCAN+rVV10's structures, and not those methods' own minima or saddles. RPBE has no dispersion term, so can put a state that dispersion binds, as it does a large adsorbed molecule, far too high. Short launches in RPBE start each run, seed its spins, and print the charges of r²SCAN+rVV10's orbitals, which they then hold still. Their energies and forces, of which VASP can warn, aren't used.", "search": "Paths were searched with the potential PET-MAD (PET-MAD-S 1.6, learned from r²SCAN without spin), with D3(BJ) added. From 1 choice of reacting atoms it relaxed 112 poses with the bonds half made, tried to climb from 21 of them to saddles, and drove the bonds from 10 other starts, and found 21 paths, repeats included. 3 of the lowest paths were then tried in DFT. The record gives one that runs downhill from the gas if there is one, and otherwise the lowest, preferring those without side reactions. Each saddle has a negative curvature in DFT, and was followed down on both sides. A lower path, or another reaction altogether, may exist. Any barrier between the gas and the path's start wasn't searched for in DFT.", "clusters": "A value “on a cluster” is the slab's in HSE06-D3(BJ), plus the named method's less HSE06-D3(BJ)'s on H10Cl2Ge3Si2, which is cut from each structure around the reacting atoms, with H on its 8 cut bonds. A gas is its own cluster. Those runs are PySCF's, all-electron and scalar-relativistic (X2C), with density fitting and no counterpoise correction. The functionals are in x2c-TZVPPall with added diffuse functions, and the VV10 and rVV10 terms are evaluated on densities that were converged without them. CCSD(T) is on restricted Hartree–Fock orbitals in x2c-TZVPPall, with a frozen core, and without the empty natural orbitals that MP2 and HSE06 hardly fill. MP2 adds those orbitals and the step to x2c-QZVPPall with diffuse functions, without extrapolating. Whatever the cluster leaves out, such as most of a molecule's binding by dispersion, stays the hybrid's. As a test of the cut, the change from r²SCAN+rVV10 to HSE06-D3(BJ) in the barrier differs by 0.01 eV between cluster and slab, or 1% of that value. In six other cases, ωB97M-V's values on a cluster lay a mean 0.07 eV (6%) from its values on the whole slab in our DFT code, mostly binding more, and 0.19 eV (25%) for one adsorption.", "zero_point_terms": "They are harmonic, from the vibrations of 9 atoms at and around the reacting bonds, with all the others held. Each is for r²SCAN+rVV10's own states, and needn't suit a method whose value is between others. DFT's are from central differences of 0.03 Å, which soften the turning of an X–H, so that a free H₂'s or HF's reads up to about 200i cm⁻¹. "}, "known_errors": ["This sort of step hasn't been checked against measurements. Where 17 of our saddles' energies from the gas were set against experiments, mostly for small molecules on silicon and metals, r²SCAN+rVV10 was off by 0.38 eV on average (70% of their mean size), and too low in 16. On the same structures the error was 0.30 eV (55%) in rev-vdW-DF2, 0.28 eV (51%) in RPBE. These checks, and any counts of repeated searches, are from calculations in our DFT code, another code. On our DFT code's structures for 81 cases, VASP's barriers and energies differed from that code's by a mean 0.016 eV in r²SCAN+rVV10 (1.4% of their mean size), by 0.009 eV or less in HSE06-D3(BJ) and RPBE (under 1%), and by 0.031 eV in rev-vdW-DF2 (3%). In the 38 quickest of 64 cases that were repeated whole, r²SCAN+rVV10's values differed by a median 0.013 eV (1%). But three of those searches ended with another path or site, and had values up to fourfold, or 1.5 eV, apart.", "In 94 random steps of this kind, a second search with two to four times the tries found a path more than 0.1 eV lower, or one with no barrier, in 6, where barriers averaged 1.0 eV. Six slower ones hadn't ended, and neither search can find a mechanism that wasn't among its routes.", "In our DFT code, a finer k-mesh moved barriers and reaction energies by under 0.01 eV on average (under 1%), and by 0.17 eV at most.", "Energies are electronic ones, extrapolated to no smearing, with no zero-point, thermal or entropy terms and no spin–orbit coupling. They hold for this slab and coverage, and the slab's size wasn't varied for this case."], "reacting_bonds": {"site_and_mechanism": "the Ge atom enters the Ge–H bond", "bonds_to_form": ["Ge161–Ge11", "Ge161–H159"], "bonds_to_break": ["Ge11–H159"]}, "outcome": "One saddle was found on the path.", "values": [{"quantity": "barrier", "definition": "The energy of the saddle less that of the path's start.", "eV": {"r²SCAN+rVV10": 1.13, "CCSD(T) on a cluster": 1.22, "HSE06-D3(BJ)": 1.17, "rev-vdW-DF2": 1.15, "RPBE": 1.0, "ωB97M-V on a cluster": 1.29}, "agreement": "The slab's 3 methods with dispersion span 0.04 eV, or 4% of r²SCAN+rVV10's value.", "zero_point_term_to_add_eV": {"r²SCAN+rVV10": -0.02}}, {"quantity": "saddle's energy from the gas", "definition": "The energy of the saddle less that of the reactants apart. It's negative where the saddle lies below the gas's level.", "eV": {"r²SCAN+rVV10": 0.47, "CCSD(T) on a cluster": 0.62, "HSE06-D3(BJ)": 0.4, "rev-vdW-DF2": 0.53, "RPBE": 1.28, "ωB97M-V on a cluster": 0.68}, "agreement": "The slab's 3 methods with dispersion agree on the sign, and span 0.13 eV, or 28% of r²SCAN+rVV10's value. RPBE, without dispersion, has the same sign as r²SCAN+rVV10.", "zero_point_term_to_add_eV": {"r²SCAN+rVV10": -0.01}}, {"quantity": "reverse barrier", "definition": "The energy of the saddle less that of the path's end.", "eV": {"r²SCAN+rVV10": 1.62, "CCSD(T) on a cluster": 1.81, "HSE06-D3(BJ)": 1.69, "rev-vdW-DF2": 1.41, "RPBE": 1.6, "ωB97M-V on a cluster": 1.77}, "agreement": "The slab's 3 methods with dispersion span 0.28 eV, or 17% of r²SCAN+rVV10's value.", "zero_point_term_to_add_eV": {"r²SCAN+rVV10": -0.05}}, {"quantity": "largest rise", "definition": "Each method's own largest rise from one state to a later one, between the reactants and the products, among the states that it calculated. In r²SCAN+rVV10 it's from the path's start to the saddle.", "eV": {"r²SCAN+rVV10": 1.13, "CCSD(T) on a cluster": 1.22, "HSE06-D3(BJ)": 1.17, "rev-vdW-DF2": 1.15, "RPBE": 1.28, "ωB97M-V on a cluster": 1.29}, "agreement": "The slab's 3 methods with dispersion span 0.04 eV, or 4% of r²SCAN+rVV10's value.", "zero_point_term_to_add_eV": {"r²SCAN+rVV10": -0.02}}, {"quantity": "adsorption energy", "definition": "The energy of the path's start less that of the reactants apart. It's negative where the gas binds, before it reacts. Only places near the reacting sites were searched.", "eV": {"r²SCAN+rVV10": -0.66, "CCSD(T) on a cluster": -0.6, "HSE06-D3(BJ)": -0.77, "rev-vdW-DF2": -0.61, "RPBE": 0.28, "ωB97M-V on a cluster": -0.61}, "agreement": "The slab's 3 methods with dispersion agree on the sign, and span 0.16 eV, or 24% of r²SCAN+rVV10's value. RPBE, without dispersion, has the opposite sign to r²SCAN+rVV10.", "zero_point_term_to_add_eV": {"r²SCAN+rVV10": 0.01}}, {"quantity": "reaction energy", "definition": "The energy of the path's end less that of the reactants apart. It's negative where the step releases energy. The product is the minimum in which this path ends, and may not be the lowest.", "eV": {"r²SCAN+rVV10": -1.14, "CCSD(T) on a cluster": -1.2, "HSE06-D3(BJ)": -1.29, "rev-vdW-DF2": -0.88, "RPBE": -0.32, "ωB97M-V on a cluster": -1.08}, "agreement": "The slab's 3 methods with dispersion agree on the sign, and span 0.41 eV, or 36% of r²SCAN+rVV10's value. RPBE, without dispersion, has the same sign as r²SCAN+rVV10.", "zero_point_term_to_add_eV": {"r²SCAN+rVV10": 0.05}}], "rate_constants": {"about": "log₁₀ of rates in s⁻¹ over one saddle at one site, by harmonic transition-state theory. Each takes its method's energies, and r²SCAN+rVV10's quantum vibrations of the atoms that the zero-point terms cover, with those under 50 cm⁻¹ raised to that. The spread is that of the methods with dispersion. It isn't the whole error, since tunnelling, other paths, anharmonic motion and the other atoms' entropy are left out. None is given where a barrier is too low for the theory, or from a molecule that the method binds by under 3kT. They haven't been checked against measurements, and aren't rates of growth or etching.", "tables": [{"of": "From the gas over the saddle. It's for a free site and an ideal gas at 1 Torr, and holds while adsorbed molecules mostly desorb again. None is given where they would mostly fill the site.", "rates": [{"celsius": 400, "log10_per_second": {"r²SCAN+rVV10": -2.8, "CCSD(T) on a cluster": -3.8, "HSE06-D3(BJ)": -2.2, "rev-vdW-DF2": -3.2, "RPBE": -8.8, "ωB97M-V on a cluster": -4.4}, "spread_in_decades": 2.2}, {"celsius": 600, "log10_per_second": {"r²SCAN+rVV10": -1.8, "CCSD(T) on a cluster": -2.6, "HSE06-D3(BJ)": -1.4, "rev-vdW-DF2": -2.1, "RPBE": -6.4, "ωB97M-V on a cluster": -3.0}, "spread_in_decades": 1.6}, {"celsius": 800, "log10_per_second": {"r²SCAN+rVV10": -1.1, "CCSD(T) on a cluster": -1.8, "HSE06-D3(BJ)": -0.8, "rev-vdW-DF2": -1.4, "RPBE": -4.9, "ωB97M-V on a cluster": -2.1}, "spread_in_decades": 1.3}, {"celsius": 1000, "log10_per_second": {"r²SCAN+rVV10": -0.6, "CCSD(T) on a cluster": -1.2, "HSE06-D3(BJ)": -0.4, "rev-vdW-DF2": -0.9, "RPBE": -3.8, "ωB97M-V on a cluster": -1.5}, "spread_in_decades": 1.1}]}, {"of": "From the path's start over the saddle. The molecule can desorb instead, so this doesn't rank gases by how readily they react.", "rates": [{"celsius": 400, "log10_per_second": {"r²SCAN+rVV10": 4.1, "CCSD(T) on a cluster": 3.5, "HSE06-D3(BJ)": 3.9, "rev-vdW-DF2": 4.0, "RPBE": null, "ωB97M-V on a cluster": 3.0}, "spread_in_decades": 1.1}, {"celsius": 600, "log10_per_second": {"r²SCAN+rVV10": 6.1, "CCSD(T) on a cluster": 5.6, "HSE06-D3(BJ)": 5.9, "rev-vdW-DF2": 6.0, "RPBE": null, "ωB97M-V on a cluster": 5.2}, "spread_in_decades": 0.9}, {"celsius": 800, "log10_per_second": {"r²SCAN+rVV10": 7.3, "CCSD(T) on a cluster": 6.9, "HSE06-D3(BJ)": 7.1, "rev-vdW-DF2": 7.2, "RPBE": null, "ωB97M-V on a cluster": 6.5}, "spread_in_decades": 0.8}, {"celsius": 1000, "log10_per_second": {"r²SCAN+rVV10": 8.1, "CCSD(T) on a cluster": 7.8, "HSE06-D3(BJ)": 8.0, "rev-vdW-DF2": 8.1, "RPBE": null, "ωB97M-V on a cluster": 7.5}, "spread_in_decades": 0.6}]}, {"of": "Backwards from the path's end over the saddle.", "rates": [{"celsius": 400, "log10_per_second": {"r²SCAN+rVV10": 1.1, "CCSD(T) on a cluster": -0.3, "HSE06-D3(BJ)": 0.5, "rev-vdW-DF2": 2.6, "RPBE": 1.2, "ωB97M-V on a cluster": 0.0}, "spread_in_decades": 2.9}, {"celsius": 600, "log10_per_second": {"r²SCAN+rVV10": 3.8, "CCSD(T) on a cluster": 2.7, "HSE06-D3(BJ)": 3.4, "rev-vdW-DF2": 5.0, "RPBE": 3.9, "ωB97M-V on a cluster": 3.0}, "spread_in_decades": 2.3}, {"celsius": 800, "log10_per_second": {"r²SCAN+rVV10": 5.5, "CCSD(T) on a cluster": 4.6, "HSE06-D3(BJ)": 5.2, "rev-vdW-DF2": 6.5, "RPBE": 5.6, "ωB97M-V on a cluster": 4.8}, "spread_in_decades": 1.9}, {"celsius": 1000, "log10_per_second": {"r²SCAN+rVV10": 6.7, "CCSD(T) on a cluster": 5.9, "HSE06-D3(BJ)": 6.4, "rev-vdW-DF2": 7.5, "RPBE": 6.8, "ωB97M-V on a cluster": 6.1}, "spread_in_decades": 1.6}]}]}, "notes": ["HSE06-D3(BJ)'s exact exchange is on VASP's coarser grid (PRECFOCK = Fast). "], "states": {"about": "All of these are r²SCAN+rVV10's, unless a key names another method. An atom's number is its place in the cell, and a bonded neighbour is any atom within about 1.3 times the sum of the covalent radii, which at a saddle can be a mere contact. Energies count from the surface before the step, with any arriving gas far away. An imaginary wavenumber is from DFT's curvature along a direction that the optimiser's model gave, so its size is roughly a lower limit. Stiff vibrations are the harmonic ones above 1300 cm⁻¹, of the atoms around the reacting bonds alone. A slab's gap and edges are those of the whole thin slab at its k-points, surface states and underside included, so they aren't the material's own. Those points omit Γ, so they can overstate even the slab's gap, and serve only to compare states. Where a molecule has no bound empty level, its LUMO is a state of its box. The dipole is the whole cell's, and is positive where its positive end is on top. Bader's charges are left out where their basins were doubtful, and on a slab with covalent bonds between like atoms, where their signs can mislead. Hirshfeld's are on another scale, and are usually several times smaller. ", "in_order": [{"state": "the surface before the step", "is": "a minimum", "lengths_Å": {"Ge11–H159": 1.54}, "stiff_vibrations_per_cm": [2060, 2066], "bonded_neighbours_Å": {"Ge11": "H159 1.54, Si23 2.39, Si27 2.39, Ge12 2.49", "H159": "Ge11 1.54"}, "hirshfeld_charges_e": {"Ge11": 0.06, "H159": -0.06}, "gap_eV": {"r²SCAN+rVV10": 1.99, "HSE06-D3(BJ)": 2.42}, "band_edges_from_the_vacuum_eV": {"r²SCAN+rVV10": {"highest_filled": -5.38, "lowest_empty": -3.39}, "HSE06-D3(BJ)": {"highest_filled": -5.61, "lowest_empty": -3.19}}, "dipole_e_Å": 0.21}, {"state": "the arriving gas", "is": "a molecule of GeCl₂", "bonded_neighbours_Å": {"Ge161": "Cl162 2.18, Cl163 2.18"}, "hirshfeld_charges_e": {"Ge161": 0.36}, "homo_lumo_gap_eV": {"r²SCAN+rVV10": 3.6, "HSE06-D3(BJ)": 4.35}}, {"state": "the path's start", "is": "a minimum", "energy_eV": -0.66, "lengths_Å": {"Ge161–Ge11": 3.37, "Ge161–H159": 1.85, "Ge11–H159": 1.62}, "stiff_vibrations_per_cm": [1675, 2067], "bonded_neighbours_Å": {"Ge11": "H159 1.62, Si27 2.39, Si23 2.39, Ge12 2.48", "H159": "Ge11 1.62, Ge161 1.85", "Ge161": "H159 1.85, Cl163 2.24, Cl162 2.24"}, "hirshfeld_charges_e": {"Ge11": 0.08, "H159": -0.08, "Ge161": 0.29}, "gap_eV": {"r²SCAN+rVV10": 1.91, "HSE06-D3(BJ)": 2.37}, "dipole_e_Å": 0.16}, {"state": "the saddle", "is": "a saddle", "energy_eV": 0.47, "lengths_Å": {"Ge161–Ge11": 2.56, "Ge161–H159": 1.71, "Ge11–H159": 1.97}, "angles_deg": {"H159–Ge11–Ge161": 42, "Ge11–H159–Ge161": 88}, "imaginary_wavenumber_per_cm": 244, "stiff_vibrations_per_cm": [1438, 2071], "bonded_neighbours_Å": {"Ge11": "Si23 2.38, Si27 2.38, Ge161 2.56, Ge12 2.56", "H159": "Ge161 1.71", "Ge161": "H159 1.71, Cl162 2.21, Cl163 2.21, Ge11 2.56"}, "hirshfeld_charges_e": {"Ge11": 0.08, "H159": -0.09, "Ge161": 0.18}, "gap_eV": {"r²SCAN+rVV10": 1.42, "HSE06-D3(BJ)": 1.88}, "dipole_e_Å": -0.25}, {"state": "the path's end", "is": "a minimum", "energy_eV": -1.14, "lengths_Å": {"Ge161–Ge11": 2.41, "Ge161–H159": 1.53, "Ge11–H159": 3.39}, "stiff_vibrations_per_cm": [2083, 2090], "bonded_neighbours_Å": {"Ge11": "Si27 2.39, Si23 2.39, Ge161 2.41, Ge12 2.49", "H159": "Ge161 1.53", "Ge161": "H159 1.53, Cl163 2.16, Cl162 2.17, Ge11 2.41"}, "hirshfeld_charges_e": {"Ge11": 0.0, "H159": -0.05, "Ge161": 0.27}, "gap_eV": {"r²SCAN+rVV10": 1.99, "HSE06-D3(BJ)": 2.42}, "dipole_e_Å": -0.2}]}, "structures": {"about": "Positions in Å of the reacting groups and the atoms that hold them, with the vacuum along +z. The slab is periodic in its plane, so two bonded atoms may be printed a cell apart. The minima and saddles are r²SCAN+rVV10's.", "the path's start": "Ge11 8.48 7.69 14.92; Ge12 10.96 7.69 14.98; Si23 7.78 5.71 13.79; Si27 7.78 9.67 13.78; H159 8.09 7.69 16.49; Ge161 6.86 7.69 17.88; Cl162 5.77 5.97 16.96; Cl163 5.76 9.41 16.98", "the saddle": "Ge11 8.31 7.68 14.86; Ge12 10.86 7.68 15.04; Si23 7.77 5.67 13.71; Si27 7.77 9.69 13.71; H159 6.47 7.67 15.58; Ge161 7.16 7.66 17.15; Cl162 5.93 5.91 17.68; Cl163 5.93 9.41 17.70", "the path's end": "Ge11 8.39 7.68 14.96; Ge12 10.88 7.69 15.02; Si23 7.80 5.72 13.72; Si27 7.78 9.66 13.76; H159 6.09 6.49 17.15; Ge161 7.36 7.34 17.11; Cl162 8.78 6.31 18.39; Cl163 6.83 9.19 18.11"}, "run_times": ["relaxations with the learned potential PET-MAD and D3(BJ) (160 atoms): 36 s on 8 vCPUs (AMD EPYC).", "search for the step's paths with the learned potential PET-MAD and D3(BJ) (163 atoms): 2,558 s on 16 vCPUs (AMD EPYC).", "single points of a molecule or a capped cluster in HSE06-D3(BJ), ωB97M-V, r²SCAN+rVV10, in a triple-zeta basis, in PySCF, 5 runs (3 to 17 atoms): 28 to 210 s each on 8 vCPUs (AMD EPYC, Intel Xeon).", "CCSD(T) of a molecule or a capped cluster in a triple-zeta basis, with MP2 in a quadruple-zeta one, in PySCF, 2 runs (3 to 14 atoms): 25 to 221 s each on 8 vCPUs (AMD EPYC, Intel Xeon).", "CCSD(T) of a molecule or a capped cluster in a triple-zeta basis, with MP2 in a quadruple-zeta one, in PySCF, 3 runs (17 atoms): 1,260 to 1,907 s each on 16 vCPUs (AMD EPYC, Intel Xeon)."]}